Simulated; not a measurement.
{"material": "amorphous SiO₂/largely crystalline HfO₂ with an oxide layer of 75% Zr and 25% Sn", "family": "dipole layers between amorphous silica and largely crystalline hafnia", "design": {"dopant": "Zr", "codopant": "Sn", "share": 25}, "added_cations_1e14_per_cm2": {"Sn": 1.81, "Zr": 5.44}, "method": "Learned potentials made this structure. NEP89 quenched the two films, and PET-MAD relaxed them, and then, with every mass set to 25 u, melted the middle of the stack at 5000 K, held it at 3200 K for 4.5 ps, cooled it to 1400 K in 9 ps and then to 100 K, and relaxed it. r²SCAN at 500 eV (PAW, Γ point, dipole correction) then relaxed it for up to 12 steps, towards 0.12 eV/Å. Atoms tagged 0 stayed where the potentials put them, and those tagged 2 moved as one body. The undoped stacks' and crystalline oxides' values were calculated beforehand in the DFT code, with the same PAW files. A threshold shift is the vacuum step of a blank, which is the same stack with a layer of HfO₂, less this stack's.", "check_against_measurements": "This method missed its check: for six elements, differences between mean shifts were 0.32 V off, where 0.25 was allowed and predicting no change gives 0.44. That supports a large change's direction, and not its size. The other quantities are unchecked. No measured shift was compared for Sn. No measured shift was compared for Zr.", "limits": "There is no silicon channel, gate metal or fixed charge, and the layer was put at the interface by hand. The potentials have no explicit long-range electrostatics. PET-MAD's energies favour large dipoles more than r²SCAN's do, so it probably exaggerates differences between layers. The slab's free faces can set its gap. The melt's height is fixed by an assumed volume for each oxide, which the added thickness mostly repeats.", "note": "This is one small glass. Its step scatters from glass to glass by 0.6 to 1.2 V, depending on the layer, so only the mean of many is a prediction. A state's shares are as the DFT code divides it among the atoms, and another division would give other shares.", "zero_of_the_shifts": "The blank only adds HfO₂ to HfO₂, which should shift nothing, yet its vacuum step lies 0.26 ± 0.05 V from that of the stack with no layer, for an unknown cause. So the zero of these shifts is unsure by about that much, and those from the blank were mostly more negative than the measured ones. This layer's mean shift is negative from the blank and positive from the stack with no layer, so the calculation doesn't show which way it moves a threshold.", "threshold_shift_of_all_cells_V": {"mean": -0.15, "standard_error": 0.069, "cells": 124, "mean_from_the_stack_with_no_layer": 0.107}, "r2SCAN": {"vacuum_step_hafnia_less_silica_eV": -1.286, "slab_gap_eV": 2.024, "highest_filled_state_shares": {"Si": 0.0, "O": 0.95, "Hf": 0.04, "Zr": 0.0, "Sn": 0.0}, "lowest_empty_state_shares": {"Si": 0.0, "O": 0.49, "Hf": 0.02, "Zr": 0.04, "Sn": 0.45}, "threshold_shift_V": -0.315, "largest_force_left_eV_per_angstrom": 0.088, "dopants": {"Sn": {"effective_coordination_number": 4.76, "oxygen_bond_angstrom": 2.018, "share_of_its_oxygens_on_Si": 0.25, "share_of_its_oxygens_on_Hf": 0.5}, "Zr": {"effective_coordination_number": 4.93, "oxygen_bond_angstrom": 2.07, "share_of_its_oxygens_on_Si": 0.48, "share_of_its_oxygens_on_Hf": 0.43}}, "Si_O_Si_bridges": 40, "oxygens_on_one_Si": 16, "O_O_bonds": 0}, "structure_from_the_learned_potentials": {"cell_angstrom": [10.5, 10.5, 29.0], "elements": "Si Si Si Si O Si O O O O O O O O Si O Si O O O O Si Si O Si O Si Si O Si O Si O O Si O O Si Si O Si O O O Si O Si O O O O O O O O Si O O O Si O O O O O O Si O O O Si O O O O Hf Hf Hf O O Hf O Hf O Hf O O Hf O O Hf Hf O O Hf Hf O O Hf Hf O O O O Hf O O Hf O Hf O O Hf O O O O O O O Hf O O O O Hf Hf O O O O O Hf Hf O O O O O O O O Hf Hf Zr O O O O Sn O O Zr O O O O O O Zr Sn O O O Zr O Zr Zr", "tags": "101101010100101010011001100100000010100100011100110111110010110101011110122222222111122111122121111111221112212121212212111211212211122212122222111111111111111111111111", "positions_angstrom": [[5.826, 0.16, 12.904], [0.029, 0.477, 6.136], [3.587, 1.997, 11.53], [1.269, 0.982, 9.728], [0.359, 4.674, 5.497], [9.08, 2.307, 10.796], [9.82, 3.483, 7.519], [7.781, 1.352, 11.024], [0.684, 6.24, 7.707], [8.552, 8.694, 16.058], [0.181, 1.954, 5.485], [3.672, 9.9, 7.788], [6.706, 9.716, 11.782], [10.15, 7.222, 5.508], [4.012, 4.121, 9.281], [7.643, 7.976, 5.586], [9.24, 6.133, 10.234], [6.54, 6.491, 7.384], [8.519, 3.264, 5.216], [5.774, 10.489, 9.46], [8.88, 7.676, 10.581], [5.299, 6.483, 8.396], [2.772, 0.63, 7.187], [3.188, 2.982, 12.723], [7.133, 0.01, 10.387], [7.267, 3.893, 7.438], [9.726, 9.904, 8.657], [1.512, 5.962, 9.16], [4.418, 3.445, 7.888], [9.18, 8.419, 6.013], [9.658, 9.838, 5.337], [4.358, 3.107, 6.317], [4.987, 6.878, 5.305], [2.139, 1.494, 8.415], [1.77, 5.281, 16.787], [1.559, 10.446, 6.345], [5.213, 9.658, 13.996], [0.732, 6.16, 6.077], [6.57, 6.749, 5.796], [5.24, 7.994, 8.973], [3.713, 6.039, 5.968], [9.44, 8.628, 7.632], [3.912, 6.239, 7.572], [4.207, 2.97, 10.383], [4.526, 9.444, 9.146], [2.448, 7.122, 9.798], [8.556, 4.02, 8.393], [9.779, 0.637, 7.581], [4.694, 0.921, 12.007], [8.656, 5.493, 11.633], [2.232, 6.563, 5.575], [10.364, 1.737, 9.985], [5.145, 5.316, 9.523], [8.43, 3.508, 16.529], [8.361, 3.343, 9.795], [9.268, 9.849, 15.088], [7.074, 5.351, 5.145], [8.817, 5.601, 8.716], [9.697, 2.941, 12.111], [9.993, 3.36, 5.908], [0.329, 5.757, 10.246], [2.249, 1.225, 10.982], [3.708, 4.437, 5.62], [0.663, 9.954, 9.439], [3.584, 1.677, 6.228], [1.096, 6.582, 16.029], [7.146, 3.866, 5.814], [2.46, 4.623, 9.188], [3.488, 9.334, 10.388], [8.371, 9.982, 9.515], [2.879, 7.984, 11.148], [5.812, 2.971, 5.584], [9.064, 2.227, 18.582], [0.656, 6.568, 23.802], [7.66, 6.567, 23.795], [4.159, 10.449, 22.324], [5.909, 2.613, 23.425], [7.659, 10.451, 22.326], [5.909, 4.084, 22.032], [9.411, 6.612, 21.839], [9.408, 2.613, 23.431], [0.375, 9.374, 15.378], [5.818, 8.584, 19.983], [3.5, 1.959, 18.98], [4.999, 5.296, 16.319], [5.91, 6.611, 21.839], [9.41, 4.084, 22.041], [0.05, 8.29, 17.285], [6.163, 9.265, 18.072], [1.892, 9.238, 17.552], [7.282, 7.587, 17.291], [7.66, 5.198, 22.322], [7.655, 3.761, 23.852], [3.901, 5.07, 20.284], [0.659, 5.2, 22.327], [7.267, 2.423, 15.17], [4.093, 7.702, 19.735], [5.194, 4.059, 18.032], [5.432, 0.659, 18.198], [7.374, 3.695, 18.244], [2.838, 4.392, 15.876], [1.096, 1.288, 17.564], [2.406, 1.364, 21.842], [2.408, 9.337, 22.041], [9.302, 0.549, 19.595], [9.548, 9.682, 18.244], [0.75, 0.151, 20.179], [0.657, 10.451, 22.328], [5.911, 1.361, 21.842], [2.472, 6.564, 19.682], [2.405, 6.615, 21.844], [7.581, 10.298, 20.263], [4.159, 5.199, 22.323], [2.906, 8.342, 14.679], [4.161, 6.566, 23.797], [9.768, 6.793, 13.661], [9.408, 9.335, 22.036], [4.16, 3.758, 23.85], [4.512, 10.303, 20.004], [5.91, 9.333, 22.035], [4.637, 3.301, 19.722], [8.111, 4.824, 19.774], [6.331, 2.302, 19.4], [0.658, 1.318, 23.802], [7.451, 7.478, 19.408], [9.461, 6.349, 19.641], [2.409, 2.613, 23.428], [6.684, 1.269, 13.669], [7.657, 9.009, 23.852], [0.656, 9.011, 23.853], [0.719, 7.554, 19.129], [4.429, 5.785, 14.328], [2.263, 0.341, 18.802], [2.408, 7.863, 23.429], [4.16, 9.008, 23.851], [0.659, 3.761, 23.855], [0.146, 3.25, 14.792], [7.659, 1.318, 23.801], [3.837, 0.229, 17.094], [4.158, 1.316, 23.796], [2.409, 4.085, 22.038], [9.408, 1.364, 21.845], [5.909, 7.861, 23.425], [9.408, 7.862, 23.425], [1.28, 7.097, 13.882], [9.04, 0.921, 15.51], [6.495, 1.683, 16.87], [0.665, 5.354, 20.253], [2.248, 1.308, 14.829], [4.821, 7.715, 14.003], [2.881, 5.877, 17.826], [5.578, 7.33, 16.022], [9.676, 4.569, 13.253], [7.936, 4.091, 14.0], [9.222, 6.762, 17.687], [8.884, 9.453, 13.565], [4.058, 7.411, 12.091], [6.853, 5.59, 17.242], [1.318, 5.159, 13.453], [10.227, 2.561, 16.768], [5.928, 4.763, 13.098], [1.579, 8.089, 12.132], [6.663, 7.016, 13.257], [0.675, 4.257, 17.37], [8.353, 7.773, 12.566], [5.713, 3.786, 15.213], [2.12, 3.258, 14.346], [2.486, 10.068, 15.712]]}, "structure_after_r2SCAN": {"cell_angstrom": [10.5, 10.5, 29.0], "elements": "Si Si Si Si O Si O O O O O O O O Si O Si O O O O Si Si O Si O Si Si O Si O Si O O Si O O Si Si O Si O O O Si O Si O O O O O O O O Si O O O Si O O O O O O Si O O O Si O O O O Hf Hf Hf O O Hf O Hf O Hf O O Hf O O Hf Hf O O Hf Hf O O Hf Hf O O O O Hf O O Hf O Hf O O Hf O O O O O O O Hf O O O O Hf Hf O O O O O Hf Hf O O O O O O O O Hf Hf Zr O O O O Sn O O Zr O O O O O O Zr Sn O O O Zr O Zr Zr", "tags": "101101010100101010011001100100000010100100011100110111110010110101011110122222222111122111122121111111221112212121212212111211212211122212122222111111111111111111111111", "positions_angstrom": [[5.713, 0.043, 12.778], [0.029, 0.477, 6.136], [3.565, 1.996, 11.488], [1.244, 0.996, 9.709], [0.359, 4.674, 5.497], [9.048, 2.289, 10.763], [9.82, 3.483, 7.519], [7.771, 1.308, 11.025], [0.684, 6.24, 7.707], [8.112, 8.659, 15.8], [0.181, 1.954, 5.485], [3.672, 9.9, 7.788], [6.632, 9.623, 11.669], [10.15, 7.222, 5.508], [4.016, 4.132, 9.27], [7.643, 7.976, 5.586], [9.235, 6.127, 10.207], [6.54, 6.491, 7.384], [8.519, 3.264, 5.216], [5.749, 10.509, 9.412], [8.927, 7.688, 10.568], [5.299, 6.483, 8.396], [2.772, 0.63, 7.187], [3.243, 2.961, 12.731], [7.108, 0.002, 10.324], [7.267, 3.893, 7.438], [9.726, 9.904, 8.657], [1.482, 5.944, 9.146], [4.418, 3.445, 7.888], [9.18, 8.419, 6.013], [9.658, 9.838, 5.337], [4.358, 3.107, 6.317], [4.987, 6.878, 5.305], [2.139, 1.494, 8.415], [1.488, 5.208, 16.587], [1.559, 10.446, 6.345], [5.129, 9.535, 13.868], [0.732, 6.16, 6.077], [6.57, 6.749, 5.796], [5.232, 7.991, 8.998], [3.713, 6.039, 5.968], [9.44, 8.628, 7.632], [3.912, 6.239, 7.572], [4.215, 2.983, 10.383], [4.508, 9.442, 9.133], [2.367, 7.162, 9.739], [8.556, 4.02, 8.393], [9.779, 0.637, 7.581], [4.614, 0.842, 11.9], [8.52, 5.497, 11.546], [2.232, 6.563, 5.575], [10.336, 1.746, 9.957], [5.148, 5.322, 9.533], [8.172, 3.432, 16.323], [8.314, 3.325, 9.782], [8.972, 9.767, 14.944], [7.074, 5.351, 5.145], [8.817, 5.601, 8.716], [9.678, 2.961, 12.069], [9.993, 3.36, 5.908], [0.31, 5.715, 10.256], [2.186, 1.283, 10.988], [3.708, 4.437, 5.62], [0.652, 9.961, 9.458], [3.584, 1.677, 6.228], [0.812, 6.511, 15.87], [7.146, 3.866, 5.814], [2.462, 4.632, 9.212], [3.438, 9.354, 10.357], [8.354, 9.961, 9.49], [2.765, 8.019, 11.076], [5.812, 2.971, 5.584], [8.795, 2.132, 18.359], [0.149, 6.375, 23.565], [7.152, 6.375, 23.558], [3.652, 10.256, 22.087], [5.401, 2.421, 23.188], [7.151, 10.258, 22.089], [5.401, 3.891, 21.795], [8.903, 6.42, 21.602], [8.9, 2.42, 23.194], [0.053, 9.279, 15.29], [5.356, 8.356, 19.799], [3.308, 1.812, 18.906], [4.575, 5.242, 16.416], [5.402, 6.419, 21.602], [8.902, 3.891, 21.804], [-0.265, 8.203, 17.187], [5.711, 9.086, 17.9], [1.551, 9.187, 17.528], [6.947, 7.547, 17.133], [7.152, 5.006, 22.085], [7.147, 3.568, 23.615], [3.422, 4.811, 20.046], [0.152, 5.008, 22.09], [7.079, 2.188, 15.113], [3.656, 7.452, 19.565], [4.92, 3.956, 17.97], [5.116, 0.518, 18.106], [7.066, 3.592, 18.037], [2.54, 4.297, 15.678], [0.922, 1.2, 17.364], [1.898, 1.172, 21.605], [1.9, 9.144, 21.804], [8.822, 0.436, 19.397], [9.096, 9.549, 18.049], [0.26, 0.021, 19.948], [0.149, 10.258, 22.091], [5.403, 1.168, 21.605], [2.052, 6.319, 19.502], [1.897, 6.422, 21.607], [7.061, 10.167, 20.0], [3.651, 5.007, 22.086], [2.617, 8.37, 14.632], [3.653, 6.373, 23.56], [9.518, 6.797, 13.575], [8.9, 9.143, 21.799], [3.652, 3.566, 23.613], [3.958, 10.061, 19.78], [5.402, 9.14, 21.798], [4.433, 3.122, 19.695], [7.694, 4.695, 19.57], [6.112, 2.147, 19.192], [0.15, 1.126, 23.566], [7.042, 7.34, 19.228], [9.043, 6.224, 19.452], [1.901, 2.42, 23.191], [6.568, 1.142, 13.544], [7.15, 8.817, 23.615], [0.148, 8.818, 23.616], [0.351, 7.379, 18.949], [4.17, 5.665, 14.14], [1.948, 0.234, 18.816], [1.9, 7.67, 23.192], [3.652, 8.815, 23.614], [0.151, 3.568, 23.618], [-0.126, 3.311, 14.687], [7.151, 1.125, 23.564], [3.546, 0.178, 16.937], [3.65, 1.124, 23.56], [1.901, 3.893, 21.802], [8.9, 1.171, 21.608], [5.401, 7.669, 23.188], [8.9, 7.669, 23.188], [1.018, 7.162, 13.772], [8.791, 0.852, 15.373], [6.182, 1.484, 16.684], [0.179, 5.163, 20.02], [1.894, 1.312, 14.683], [4.47, 7.698, 13.964], [2.676, 5.795, 17.565], [5.163, 7.21, 15.891], [9.547, 4.586, 13.174], [7.602, 3.938, 13.67], [8.848, 6.71, 17.486], [8.73, 9.436, 13.375], [3.916, 7.411, 12.039], [6.5, 5.533, 17.08], [1.083, 5.196, 13.298], [10.033, 2.503, 16.671], [5.953, 4.958, 13.656], [1.45, 8.119, 12.051], [6.475, 6.847, 13.238], [0.435, 4.214, 17.279], [8.152, 7.781, 12.418], [5.508, 3.756, 15.21], [1.875, 3.205, 14.129], [2.106, 10.122, 15.712]]}, "run_times": ["melt and quench of 2 cells with the learned potential PET-MAD, 64 runs (168 atoms): 4,384 to 7,392 s each on 4 vCPUs (AMD EPYC).", "r²SCAN relaxation, 128 runs (168 atoms): 112 to 1,447 s each on 16 vCPUs (AMD EPYC, Intel Xeon).", "HSE06 single point, 4 runs (168 atoms): 461 to 690 s each on 16 vCPUs (AMD EPYC, Intel Xeon)."]}